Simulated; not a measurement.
{"series": "The resistance of grain boundaries in IrAl (CsCl type): symmetric tilt about [1-10]", "what_changes": "the tilt angle, which is 0° on (001). A member keeps its usual name, which may be another description of the same boundary.", "about": "These values are gathered from the members' own records, and the series may have further members that aren't given here. A pair of members is compared in the methods that have both. The methods disagree on it if two put it in opposite orders, each by more than any stated margin, and it's otherwise too close to tell if one is within that margin. Signs are counted likewise. A percentage is null where the mean size is within the margin. Agreement between methods doesn't show that they're right.", "quantities": [{"quantity": "the specific resistance at 300 K, in fΩ m²", "methods_and_checks": [{"for": ["Σ51 (117)[1-10] symmetric tilt boundary, at 22.8°", "Σ19 (116)[1-10] symmetric tilt boundary, at 26.5°", "Σ27 (115)[1-10] symmetric tilt boundary, at 31.6°", "Σ9 (114)[1-10] symmetric tilt boundary, at 38.9°", "Σ11 (113)[1-10] symmetric tilt boundary, at 50.5°", "Σ33 (225)[1-10] symmetric tilt boundary, at 59.0°", "Σ3 (112)[1-10] symmetric tilt boundary, at 70.5°", "Σ43 (335)[1-10] symmetric tilt boundary, at 80.6°", "Σ17 (334)[1-10] symmetric tilt boundary, at 93.4°", "Σ57 (445)[1-10] symmetric tilt boundary, at 97.0°", "Σ3 (111)[1-10] symmetric tilt boundary, at 109.5°", "Σ41 (443)[1-10] symmetric tilt boundary, at 124.1°", "Σ11 (332)[1-10] symmetric tilt boundary, at 129.5°", "Σ59 (553)[1-10] symmetric tilt boundary, at 134.0°", "Σ9 (221)[1-10] symmetric tilt boundary, at 141.1°", "Σ27 (552)[1-10] symmetric tilt boundary, at 148.4°", "Σ19 (331)[1-10] symmetric tilt boundary, at 153.5°", "Σ33 (441)[1-10] symmetric tilt boundary, at 159.9°"], "about": "Landauer transmission from plane-wave DFT, in r²SCAN, PBEsol, LAK (the meta-GGA of Lebeda, Aschebrock and Kümmel) and PBEsol+SOC (with spin–orbit coupling), across one flat, ordered boundary that r²SCAN relaxed from potentials' proposals. The resistance leaves out the perfect crystals' ballistic one. We found no usable measurement of the resistance of a boundary or fault in such a compound. On elemental metals' clean boundaries this method missed its lab check, as in earlier studies, since real polycrystals resisted up to several times as much."}, {"for": ["Σ57 (227)[1-10] symmetric tilt boundary, at 44.0°"], "about": "Landauer transmission from plane-wave DFT, in PBEsol, LAK (the meta-GGA of Lebeda, Aschebrock and Kümmel) and PBEsol+SOC (with spin–orbit coupling), across one flat, ordered boundary that r²SCAN relaxed from potentials' proposals. The resistance leaves out the perfect crystals' ballistic one. We found no usable measurement of the resistance of a boundary or fault in such a compound. On elemental metals' clean boundaries this method missed its lab check, as in earlier studies, since real polycrystals resisted up to several times as much."}, {"for": ["Σ51 (551)[1-10] symmetric tilt boundary, at 163.9°"], "about": "Landauer transmission from plane-wave DFT, in r²SCAN, PBEsol and LAK (the meta-GGA of Lebeda, Aschebrock and Kümmel), across one flat, ordered boundary that r²SCAN relaxed from potentials' proposals. The resistance leaves out the perfect crystals' ballistic one. We found no usable measurement of the resistance of a boundary or fault in such a compound. On elemental metals' clean boundaries this method missed its lab check, as in earlier studies, since real polycrystals resisted up to several times as much."}], "members": [{"member": "Σ51 (117)[1-10] symmetric tilt boundary, at 22.8°", "note": "In r²SCAN and LAK: a crystal's potential in the slab strays from its bulk's by over 0.15 eV somewhere, so the slab may be too short. In the transmission's longer slab r²SCAN leaves a force of 0.26 eV/Å on a relaxed atom.", "r²SCAN": 5.48, "PBEsol": 4.74, "LAK": 7.26, "PBEsol+SOC": 5.64}, {"member": "Σ19 (116)[1-10] symmetric tilt boundary, at 26.5°", "note": "In the transmission's longer slab r²SCAN leaves a force of 0.26 eV/Å on a relaxed atom.", "r²SCAN": 5.23, "PBEsol": 4.54, "LAK": 7.12, "PBEsol+SOC": 5.23}, {"member": "Σ27 (115)[1-10] symmetric tilt boundary, at 31.6°", "note": "In the transmission's longer slab r²SCAN leaves a force of 0.15 eV/Å on a relaxed atom.", "r²SCAN": 10.2, "PBEsol": 9.35, "LAK": 11.8, "PBEsol+SOC": 8.49}, {"member": "Σ9 (114)[1-10] symmetric tilt boundary, at 38.9°", "note": "In the transmission's longer slab r²SCAN leaves a force of 0.18 eV/Å on a relaxed atom.", "r²SCAN": 7.87, "PBEsol": 7.15, "LAK": 9.47, "PBEsol+SOC": 8.1}, {"member": "Σ57 (227)[1-10] symmetric tilt boundary, at 44.0°", "note": "In PBEsol, LAK and PBEsol+SOC: a crystal's potential in the slab strays from its bulk's by over 0.15 eV somewhere, so the slab may be too short.", "PBEsol": 6.82, "LAK": 9.17, "PBEsol+SOC": 7.17}, {"member": "Σ11 (113)[1-10] symmetric tilt boundary, at 50.5°", "note": "In the transmission's longer slab r²SCAN leaves a force of 0.22 eV/Å on a relaxed atom.", "r²SCAN": 9.09, "PBEsol": 7.77, "LAK": 11.3, "PBEsol+SOC": 7.36}, {"member": "Σ33 (225)[1-10] symmetric tilt boundary, at 59.0°", "note": "In PBEsol and LAK: a crystal's potential in the slab strays from its bulk's by over 0.15 eV somewhere, so the slab may be too short. In the transmission's longer slab r²SCAN leaves a force of 0.27 eV/Å on a relaxed atom.", "r²SCAN": 10.2, "PBEsol": 8.66, "LAK": 13.2, "PBEsol+SOC": 10.0}, {"member": "Σ3 (112)[1-10] symmetric tilt boundary, at 70.5°", "note": "In the transmission's longer slab r²SCAN leaves a force of 0.11 eV/Å on a relaxed atom.", "r²SCAN": 2.77, "PBEsol": 2.6, "LAK": 3.23, "PBEsol+SOC": 2.99}, {"member": "Σ43 (335)[1-10] symmetric tilt boundary, at 80.6°", "note": "In r²SCAN, PBEsol, LAK and PBEsol+SOC: a crystal's potential in the slab strays from its bulk's by over 0.15 eV somewhere, so the slab may be too short. In the transmission's longer slab r²SCAN leaves a force of 0.15 eV/Å on a relaxed atom.", "r²SCAN": 3.93, "PBEsol": 3.42, "LAK": 5.46, "PBEsol+SOC": 4.47}, {"member": "Σ17 (334)[1-10] symmetric tilt boundary, at 93.4°", "note": "In r²SCAN, PBEsol, LAK and PBEsol+SOC: a crystal's potential in the slab strays from its bulk's by over 0.15 eV somewhere, so the slab may be too short. In the transmission's longer slab r²SCAN leaves a force of 0.18 eV/Å on a relaxed atom.", "r²SCAN": 9.46, "PBEsol": 8.67, "LAK": 11.0, "PBEsol+SOC": 9.48}, {"member": "Σ57 (445)[1-10] symmetric tilt boundary, at 97.0°", "note": "In r²SCAN, PBEsol, LAK and PBEsol+SOC: a crystal's potential in the slab strays from its bulk's by over 0.15 eV somewhere, so the slab may be too short. In the transmission's longer slab r²SCAN leaves a force of 0.22 eV/Å on a relaxed atom.", "r²SCAN": 8.09, "PBEsol": 7.15, "LAK": 9.62, "PBEsol+SOC": 8.95}, {"member": "Σ3 (111)[1-10] symmetric tilt boundary, at 109.5°", "note": "In r²SCAN, PBEsol, LAK and PBEsol+SOC: a crystal's potential in the slab strays from its bulk's by over 0.15 eV somewhere, so the slab may be too short. In the transmission's longer slab r²SCAN leaves a force of 0.12 eV/Å on a relaxed atom.", "r²SCAN": 9.51, "PBEsol": 8.81, "LAK": 11.1, "PBEsol+SOC": 10.4}, {"member": "Σ41 (443)[1-10] symmetric tilt boundary, at 124.1°", "note": "The bicrystal in which it was searched was distorted even in its grains' middles, so thicker grains may have another form. In r²SCAN, PBEsol, LAK and PBEsol+SOC: a crystal's potential in the slab strays from its bulk's by over 0.15 eV somewhere, so the slab may be too short. In the transmission's longer slab r²SCAN leaves a force of 0.20 eV/Å on a relaxed atom.", "r²SCAN": 8.42, "PBEsol": 7.69, "LAK": 10.3, "PBEsol+SOC": 9.13}, {"member": "Σ11 (332)[1-10] symmetric tilt boundary, at 129.5°", "note": "In r²SCAN, PBEsol, LAK and PBEsol+SOC: a crystal's potential in the slab strays from its bulk's by over 0.15 eV somewhere, so the slab may be too short. In the transmission's longer slab r²SCAN leaves a force of 0.19 eV/Å on a relaxed atom.", "r²SCAN": 13.0, "PBEsol": 11.5, "LAK": 16.4, "PBEsol+SOC": 12.1}, {"member": "Σ59 (553)[1-10] symmetric tilt boundary, at 134.0°", "note": "In r²SCAN, PBEsol, LAK and PBEsol+SOC: a crystal's potential in the slab strays from its bulk's by over 0.15 eV somewhere, so the slab may be too short. In the transmission's longer slab r²SCAN leaves a force of 0.19 eV/Å on a relaxed atom.", "r²SCAN": 9.06, "PBEsol": 7.99, "LAK": 11.3, "PBEsol+SOC": 10.3}, {"member": "Σ9 (221)[1-10] symmetric tilt boundary, at 141.1°", "note": "In r²SCAN, PBEsol, LAK and PBEsol+SOC: a crystal's potential in the slab strays from its bulk's by over 0.15 eV somewhere, so the slab may be too short. In the transmission's longer slab r²SCAN leaves a force of 0.16 eV/Å on a relaxed atom.", "r²SCAN": 5.27, "PBEsol": 4.31, "LAK": 8.04, "PBEsol+SOC": 5.96}, {"member": "Σ27 (552)[1-10] symmetric tilt boundary, at 148.4°", "note": "Few or none of the search's random starts led straight to this form, so a lower one may well exist. In r²SCAN, PBEsol, LAK and PBEsol+SOC: a crystal's potential in the slab strays from its bulk's by over 0.15 eV somewhere, so the slab may be too short. In the transmission's longer slab r²SCAN leaves a force of 0.18 eV/Å on a relaxed atom.", "r²SCAN": 13.2, "PBEsol": 11.1, "LAK": 18.2, "PBEsol+SOC": 11.5}, {"member": "Σ19 (331)[1-10] symmetric tilt boundary, at 153.5°", "note": "In r²SCAN, PBEsol, LAK and PBEsol+SOC: a crystal's potential in the slab strays from its bulk's by over 0.15 eV somewhere, so the slab may be too short. In the transmission's longer slab r²SCAN leaves a force of 0.19 eV/Å on a relaxed atom.", "r²SCAN": 8.2, "PBEsol": 7.53, "LAK": 9.49, "PBEsol+SOC": 8.43}, {"member": "Σ33 (441)[1-10] symmetric tilt boundary, at 159.9°", "note": "In r²SCAN, PBEsol, LAK and PBEsol+SOC: a crystal's potential in the slab strays from its bulk's by over 0.15 eV somewhere, so the slab may be too short. In the transmission's longer slab r²SCAN leaves a force of 0.17 eV/Å on a relaxed atom.", "r²SCAN": 7.98, "PBEsol": 7.44, "LAK": 9.45, "PBEsol+SOC": 8.27}, {"member": "Σ51 (551)[1-10] symmetric tilt boundary, at 163.9°", "note": "In r²SCAN, PBEsol and LAK: a crystal's potential in the slab strays from its bulk's by over 0.15 eV somewhere, so the slab may be too short. In the transmission's longer slab r²SCAN leaves a force of 0.17 eV/Å on a relaxed atom.", "r²SCAN": 7.05, "PBEsol": 6.57, "LAK": 8.72}], "agreement": {"margin": 0.02, "all methods": {"on_each_member's_sign": {"agree": 20, "disagree": 0}, "on_each_pair's_order": {"agree": 163, "disagree": 23, "too_close_to_tell": 4}}, "LAK against PBEsol": {"on_each_member's_sign": {"agree": 20, "disagree": 0}, "on_each_pair's_order": {"agree": 174, "disagree": 11, "too_close_to_tell": 5}, "mean_difference": 2.89, "mean_absolute_difference_as_percent_of_the_mean_size": 40.2, "mean_absolute_difference_in_changes_between_members_as_percent_of_their_mean_size": 51.6}, "r²SCAN against PBEsol": {"on_each_member's_sign": {"agree": 19, "disagree": 0}, "on_each_pair's_order": {"agree": 163, "disagree": 5, "too_close_to_tell": 3}, "mean_difference": 0.896, "mean_absolute_difference_as_percent_of_the_mean_size": 12.4, "mean_absolute_difference_in_changes_between_members_as_percent_of_their_mean_size": 17.7}, "PBEsol+SOC against PBEsol": {"on_each_member's_sign": {"agree": 19, "disagree": 0}, "on_each_pair's_order": {"agree": 152, "disagree": 17, "too_close_to_tell": 2}, "mean_difference": 0.881, "mean_absolute_difference_as_percent_of_the_mean_size": 14.0, "mean_absolute_difference_in_changes_between_members_as_percent_of_their_mean_size": 30.9}}}]}